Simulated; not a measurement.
{"formula": "TlIn3F10", "space_group": "Pmma", "property": "vacancy", "of": {"defect": "Tl vacancy", "charge": 0}, "method": {"name": "r²SCAN supercell, relaxed in a fixed cell", "program": "dft", "known_error": "In 25 pure metals the vacancy's energy was 0.3 eV from the measured one on average and up to 1.1 eV off, and five vacancies other than O's in compounds with a gap were 0.2 to 1.1 eV too low; no alloy or metallic compound was checked, and of magnetic compounds only two oxides, whose O vacancies were 0.3 and 0.9 eV too high."}, "notes": ["It is in a supercell of 84 atoms that repeats every 10.3 Å.", "In the compound the chemical potential of Tl is at most its element's, and wherever it is lower, the vacancy costs less by as much.", "Only the neutral defect was calculated, though in a crystal with a gap a charged one may cost less.", "The values leave out spin–orbit coupling.", "The remaining notes are on the crystal's structure and ground state.", "Without spin–orbit coupling, the gap in r²SCAN of a halide of Tl or Pb is typically about 10% too narrow."], "caution": "Some of these results are doubtful; see the notes after them.", "values": {"formation_energy_with_its_atom_put_in_its_element_eV": 4.22, "the_same_with_no_atom_moved_eV": 4.76, "element_as": "hcp Tl (space group P6_3/mmc)", "change_of_net_moment_muB": 1.0}, "structure": {"cell": {"a": 7.984, "b": 7.806, "c": 6.648}, "sites": [["Tl", "2e", 0.25, 0, 0.0098], ["In", "2b", 0, 0.5, 0], ["In", "4h", 0, 0.2302, 0.5], ["F", "2d", 0, 0.5, 0.5], ["F", "2f", 0.25, 0.5, 0.9034], ["F", "4i", 0.0425, 0, 0.3242], ["F", "4k", 0.25, 0.2181, 0.5869], ["F", "8l", 0.0608, 0.3017, 0.1948]], "relaxed_in": "r²SCAN", "starting_structure": "a calculated one from the Materials Cloud three-dimensional crystals database, as copied in the data set Massive Atomic Diversity"}, "ground_state": {"method": "r²SCAN", "program": "dft", "energy_above_hull_meV_per_atom": 0, "magnetic_order": "none"}, "notes_on_the_results": {"notes": ["In the unrelaxed cell, electrons or holes crowd the bands, for which our own rough estimate has taken 0.24 eV off. Without such corrections, relaxing gains 0.79 eV.", "Relaxing moves the nearest atoms: 6 F by 0.04 to 0.29 Å outwards. That counts only the distance from the site, and the whole move is up to 0.91 Å. The distances that shorten by 0.4 Å or more, to under 3.6 Å, are 1 F–Tl from 3.22 to 2.32 Å, 1 F–Tl from 3.06 to 2.50 Å, 1 F–Tl from 3.22 to 2.74 Å and 2 F–F from 3.99 to 3.58 Å.", "The crystal's gap in r²SCAN is 4.28 eV, and the vacancy leaves 1.0 empty states in it, about 1.1 eV above the valence band. Its filled levels lie up to about 0.3 eV above the valence band.", "Many real oxides, nitrides and halides trap a hole on one or two anions beside a cation's vacancy, and a functional without exact exchange tends to spread it. So such a vacancy's empty levels may lie much deeper in the gap, and nothing here shows that it is a shallow acceptor.", "A learned potential (PET-OMat) gave DFT its first guess. It also pushed the atoms around this vacancy to look for other minima, and the lowest that it reached in that way led DFT to the same energy as another starting structure. From the undistorted crystal, DFT reached the same energy."]}, "run_times": {"this_property": ["The learned potential PET-OMat, relaxations of a supercell with a vacancy (83 atoms, 1 defect position): 3.3 min on 16 vCPUs (AMD EPYC).", "r²SCAN relaxation in a fixed cell, 7 runs (8 k-points): from 65 s (84 atoms, 7 steps) to 2.6 min (83 atoms, 18 steps) on 16 vCPUs (AMD EPYC), summing to 11 min.", "r²SCAN single point, 9 runs: from 34 s (83 atoms, 8 k-points, spin-polarised) to 90 s (83 atoms, 18 k-points, spin-polarised) on 16 vCPUs (AMD EPYC), summing to 7.8 min.", "r²SCAN single point, 2 runs (28 atoms): 18 s (24 k-points) and 36 s (54 k-points) on 4 vCPUs (AMD EPYC).", "Together these used 5.9 vCPU-hours.", "Its runs, timed or not, include those on the perfect crystal, but not any shared ones behind its element's energy."]}}